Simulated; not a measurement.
{"formula": "Mn4Co3", "space_group": "R-3", "property": "surface energy and work function", "of": {"face": "(1 1 -2 0)", "termination": "half a plane of Mn, with MnCo at 0.77 Å beneath it as cut"}, "method": {"name": "r²SCAN on a slab", "program": "dft", "known_error": "In our r²SCAN tests on four faces of Fe and Ni, work functions were 0.25 to 1.0 eV too low, and Fe's mean surface energy matched measurement; other magnets' are untested."}, "notes": ["The slab was started in the crystal's magnetic order, and no other was tried at the face.", "The surface stress is rough: in our test on one face of a metal, it went from 0.8 to 1.9 N/m with the mesh and the thickness.", "The moments are sizes, for each element's outermost atoms, however deep those lie. Each is within a sphere whose radius is about 0.4 of its atom's shortest bond, so a change in that bond at the face changes the value by that alone.", "The cut leaves half of one plane on each side, and a face that ends in a whole plane can have very different values.", "The slab is bare and stoichiometric. A learned potential (PET-OMat) chose its cut and starting positions, from which r²SCAN relaxed it. A reconstruction may have been missed, and no other thickness was tried.", "The remaining notes are on the crystal's structure and ground state.", "r²SCAN puts the magnetic metals Cr, Fe and Co too low in energy beside many of their compounds, so one that has been made can seem unstable, most of all where that element is among its competing phases.", "r²SCAN can give a metal moments that are too large, or that the real one lacks, and can choose the wrong order.", "r²SCAN's large moments on Mn made several metals' volumes over 5% too large in our tests."], "caution": "Some of these results are doubtful; see the notes after them.", "structure": {"cell": {"a": 10.756, "c": 4.986}, "sites": [["Mn", "3a", 0, 0, 0], ["Mn", "3b", 0, 0, 0.5], ["Mn", "18f", 0.0493, 0.2446, 0.1713], ["Co", "18f", 0.0484, 0.2365, 0.6704]], "relaxed_in": "r²SCAN", "starting_structure": "a calculated one from the Alexandria database", "slab": {"atoms": 56, "thickness_A": 10.8, "surface_cell": {"a": 4.99, "b": 12.53, "gamma": 97.6}}}, "values": {"surface_energy_J_per_m2": 2.51, "work_function_eV": 3.9, "tensile_surface_stress_averaged_over_directions_N_per_m": 0.1, "outer_atoms_move_out_from_slab_middle_A": {"Mn": -0.06}, "moment_within_spheres_of_topmost_atoms_μB": {"Mn": 4.06, "Co": 1.79}, "their_moment_within_spheres_in_the_crystal_μB": {"Mn": 3.29, "Co": 1.38}}, "ground_state": {"method": "r²SCAN", "program": "dft", "energy_above_hull_meV_per_atom": 49, "magnetic_order": "ferrimagnetic"}, "notes_on_the_results": {"notes": ["Relaxing forms new Mn–Co bonds of 2.45 Å in place of severed ones.", "It moves Mn atoms by up to 2.4 Å, so the values are of a face that has rearranged, and may no longer end as it was cut.", "The cut breaks 38.8 Mn–Co (2.47 to 2.85 Å), 35.5 Mn–Mn (2.49 to 2.95 Å) and 9.7 Co–Co (2.86 to 2.88 Å) bonds per nm², for the two new faces together.", "Another cut of this face gives 2.49 J/m², as the mean of its two sides."]}, "run_times": {"this_property": ["The learned potential PET-OMat, first guess at the structure, which DFT may not use (14 atoms): 9 s on 4 vCPUs (AMD EPYC).", "The learned potential PET-OMat, screening and relaxations of candidate slabs, 3 runs (at most 96 atoms): from 60 s (1 face) to 3.1 min (13 faces) on 16 vCPUs, summing to 5.9 min.", "r²SCAN relaxation in a fixed cell (70 atoms, 24 k-points, spin-polarised, cell with vacuum, 8 steps): 26 s on one H100 GPU.", "r²SCAN single point (70 atoms, 40 k-points, spin-polarised, cell with vacuum): 13 s on one H100 GPU.", "r²SCAN single point, 2 runs (14 atoms, spin-polarised): 6.0 min (1,280 k-points) and 7.0 min (1,287 k-points) on 4 vCPUs (Intel Xeon 6975P-C).", "r²SCAN single point, 2 runs (28 atoms, spin-polarised): 4.8 min (675 k-points) and 5.4 min (715 k-points) on 16 vCPUs.", "r²SCAN relaxation in a fixed cell, 4 runs (spin-polarised, cell with vacuum): from 2.9 min (28 atoms, 48 k-points, 6 steps) to 11 min (42 atoms, 36 k-points, 6 steps) on 16 vCPUs, summing to 30 min.", "r²SCAN single point, 4 runs (spin-polarised, cell with vacuum): from 5.2 min (28 atoms, 99 k-points) to 12 min (84 atoms, 45 k-points) on 16 vCPUs (Intel Xeon), summing to 28 min.", "r²SCAN single point (14 atoms, 1,215 k-points, spin-polarised): 6 s on one H100 GPU.", "Together these used 20 vCPU-hours and 45 s of an H100.", "These runs were for 5 cuts of its faces together."]}}